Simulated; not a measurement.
{"formula": "Y3AuAl2", "space_group": "P4/mmm", "property": "electric field gradients and quadrupole couplings", "method": {"name": "r²SCAN", "program": "dft", "known_error": "In our tests on 74 crystals, 83 quadrupole couplings of various elements lay typically 10% from the measured ones, and within 25% four times in five, though small ones can be far off."}, "notes": ["Spin–orbit coupling is left out, which can move the gradients at and beside Au. In our tests it moved some heavy elements' by next to nothing, and Bi's in Bi₂Se₃ by over half."], "caution": "Some of these results are doubtful; see the notes after them.", "values": {"sites": null}, "structure": {"cell": {"a": 3.526, "c": 11.338}, "sites": [["Y", "1a", 0, 0, 0], ["Y", "2g", 0, 0, 0.3392], ["Au", "1d", 0.5, 0.5, 0.5], ["Al", "2h", 0.5, 0.5, 0.17]], "relaxed_in": "r²SCAN", "starting_structure": "a calculated one from the Alexandria database"}, "ground_state": {"method": "r²SCAN", "program": "dft", "energy_above_hull_meV_per_atom": 63, "magnetic_order": "none"}, "notes_on_the_results": {"notes": ["The gradients are for atoms at rest. Vzz is the tensor's principal value of largest size, in 10²¹ V/m², and η its asymmetry. C_Q is the size of eQVzz/h, for ¹⁹⁷Au, which has spin 3/2 and Q = +547 mb (Stone, IAEA, INDC(NDS)-0833, 2021). A site's number counts its element's sites in the structure's order. None is given as a value, since a gradient at Au didn't settle.", "The gradient at Au didn't settle, since its Vzz of about −1.14 changes by 0.60 on a coarser mesh of k-points.", "Vzz at other sites: Y1 −1.25, Y2 +0.13, Al −1.28.", "At another element's site that isn't called unsure, a coarser mesh of k-points may change the gradient by up to a quarter, or by 0.04 × 10²¹ V/m² where it is small."]}, "run_times": {"this_property": ["r²SCAN single point with electric field gradients (6 atoms, 2,890 k-points, 800 eV cutoff): 20 s on 16 vCPUs (AMD EPYC).", "r²SCAN single point with electric field gradients (6 atoms, 1,296 k-points, 800 eV cutoff): 44 s on 4 vCPUs (AMD EPYC).", "Together these used 8.3 vCPU-minutes."]}}